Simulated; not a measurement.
{"series": "Responses to fields and strains: ZnO with 4 X on cation sites, in a cell of 48 formula units, as a film at -1% strain", "what_changes": "the element X", "about": "These values are gathered from the members' own records, and the series may have further members that aren't given here. A pair of members is compared in the methods that have both. The methods disagree on it if two put it in opposite orders, each by more than any stated margin, and it's otherwise too close to tell if one is within that margin. Signs are counted likewise. A percentage is null where the mean size is within the margin. Agreement between methods doesn't show that they're right.", "quantities": [{"quantity": "the wurtzite phase's static permittivity along c", "methods_and_checks": ["DFT, for one domain at 0 K, from structures that the learned potential PET-MAD proposed. Each functional has its own relaxations. Against measurements, the static permittivity of stress-free cells in r²SCAN+rVV10 had errors of +12 to +18% (2 values) in ZnO and its alloys."], "members": [{"member": "Be", "r²SCAN+rVV10": 9.22, "r²SCAN": 9.37, "PBEsol": 10.3, "LDA": 9.61}, {"member": "Ca", "r²SCAN+rVV10": 9.34, "r²SCAN": 9.47, "PBEsol": 10.4, "LDA": 9.74}, {"member": "Cd", "note": "Its own record lists a doubt. In PBEsol the wurtzite phase's gap is under 0.6 eV, where a functional's error in the gap can weigh heavily on the responses.", "r²SCAN+rVV10": 9.65, "r²SCAN": 9.77, "PBEsol": 11.2, "LDA": 10.44}], "agreement": {"margin": 0.05, "all methods": {"on_each_member's_sign": {"agree": 3, "disagree": 0}, "on_each_pair's_order": {"agree": 3, "disagree": 0}}, "r²SCAN against r²SCAN+rVV10": {"on_each_member's_sign": {"agree": 3, "disagree": 0}, "on_each_pair's_order": {"agree": 3, "disagree": 0}, "mean_difference": 0.133, "mean_absolute_difference_as_percent_of_the_mean_size": 1.4, "mean_absolute_difference_in_changes_between_members_as_percent_of_their_mean_size": 7.0}, "PBEsol against r²SCAN+rVV10": {"on_each_member's_sign": {"agree": 3, "disagree": 0}, "on_each_pair's_order": {"agree": 3, "disagree": 0}, "mean_difference": 1.23, "mean_absolute_difference_as_percent_of_the_mean_size": 13.1, "mean_absolute_difference_in_changes_between_members_as_percent_of_their_mean_size": 114.0}, "LDA against r²SCAN+rVV10": {"on_each_member's_sign": {"agree": 3, "disagree": 0}, "on_each_pair's_order": {"agree": 3, "disagree": 0}, "mean_difference": 0.527, "mean_absolute_difference_as_percent_of_the_mean_size": 5.6, "mean_absolute_difference_in_changes_between_members_as_percent_of_their_mean_size": 93.0}}}, {"quantity": "the wurtzite phase's e33, in C/m²", "methods_and_checks": ["DFT, for one domain at 0 K, from structures that the learned potential PET-MAD proposed. Each functional has its own relaxations. Against measurements, the constants e of stress-free cells in r²SCAN+rVV10 had errors of +9 to +43% (3 values) in ZnO and its alloys."], "members": [{"member": "Be", "r²SCAN+rVV10": 1.16, "r²SCAN": 1.09, "PBEsol": 1.08, "LDA": 1.16}, {"member": "Ca", "r²SCAN+rVV10": 1.33, "r²SCAN": 1.26, "PBEsol": 1.21, "LDA": 1.3}, {"member": "Cd", "note": "Its own record lists a doubt. In PBEsol the wurtzite phase's gap is under 0.6 eV, where a functional's error in the gap can weigh heavily on the responses.", "r²SCAN+rVV10": 1.24, "r²SCAN": 1.18, "PBEsol": 1.16, "LDA": 1.24}], "agreement": {"margin": 0.015, "all methods": {"on_each_member's_sign": {"agree": 3, "disagree": 0}, "on_each_pair's_order": {"agree": 3, "disagree": 0}}, "r²SCAN against r²SCAN+rVV10": {"on_each_member's_sign": {"agree": 3, "disagree": 0}, "on_each_pair's_order": {"agree": 3, "disagree": 0}, "mean_difference": -0.0667, "mean_absolute_difference_as_percent_of_the_mean_size": 5.4, "mean_absolute_difference_in_changes_between_members_as_percent_of_their_mean_size": 5.9}, "PBEsol against r²SCAN+rVV10": {"on_each_member's_sign": {"agree": 3, "disagree": 0}, "on_each_pair's_order": {"agree": 3, "disagree": 0}, "mean_difference": -0.0933, "mean_absolute_difference_as_percent_of_the_mean_size": 7.5, "mean_absolute_difference_in_changes_between_members_as_percent_of_their_mean_size": 23.5}, "LDA against r²SCAN+rVV10": {"on_each_member's_sign": {"agree": 3, "disagree": 0}, "on_each_pair's_order": {"agree": 3, "disagree": 0}, "mean_difference": -0.01, "mean_absolute_difference_as_percent_of_the_mean_size": 0.8, "mean_absolute_difference_in_changes_between_members_as_percent_of_their_mean_size": 17.6}}}, {"quantity": "the wurtzite phase's d33 with its plane clamped, in pm/V", "methods_and_checks": ["DFT, for one domain at 0 K, from structures that the learned potential PET-MAD proposed. Each functional has its own relaxations. Against measurements, the constants d of stress-free cells in r²SCAN+rVV10 had errors of +71 to +122% (2 values) in ZnO and its alloys."], "members": [{"member": "Be", "r²SCAN+rVV10": 4.54, "r²SCAN": 4.34, "PBEsol": 4.4, "LDA": 4.28}, {"member": "Ca", "r²SCAN+rVV10": 6.42, "r²SCAN": 6.13, "PBEsol": 5.96, "LDA": 5.83}, {"member": "Cd", "note": "Its own record lists a doubt. In PBEsol the wurtzite phase's gap is under 0.6 eV, where a functional's error in the gap can weigh heavily on the responses.", "r²SCAN+rVV10": 5.39, "r²SCAN": 5.17, "PBEsol": 5.2, "LDA": 5.03}], "agreement": {"margin": 0.05, "all methods": {"on_each_member's_sign": {"agree": 3, "disagree": 0}, "on_each_pair's_order": {"agree": 3, "disagree": 0}}, "r²SCAN against r²SCAN+rVV10": {"on_each_member's_sign": {"agree": 3, "disagree": 0}, "on_each_pair's_order": {"agree": 3, "disagree": 0}, "mean_difference": -0.237, "mean_absolute_difference_as_percent_of_the_mean_size": 4.3, "mean_absolute_difference_in_changes_between_members_as_percent_of_their_mean_size": 4.8}, "PBEsol against r²SCAN+rVV10": {"on_each_member's_sign": {"agree": 3, "disagree": 0}, "on_each_pair's_order": {"agree": 3, "disagree": 0}, "mean_difference": -0.263, "mean_absolute_difference_as_percent_of_the_mean_size": 4.8, "mean_absolute_difference_in_changes_between_members_as_percent_of_their_mean_size": 17.0}, "LDA against r²SCAN+rVV10": {"on_each_member's_sign": {"agree": 3, "disagree": 0}, "on_each_pair's_order": {"agree": 3, "disagree": 0}, "mean_difference": -0.403, "mean_absolute_difference_as_percent_of_the_mean_size": 7.4, "mean_absolute_difference_in_changes_between_members_as_percent_of_their_mean_size": 17.6}}}, {"quantity": "the wurtzite phase's thickness coupling kt², in %", "methods_and_checks": ["DFT, for one domain at 0 K, from structures that the learned potential PET-MAD proposed. Each functional has its own relaxations. This quantity wasn't checked against measurements in ZnO."], "members": [{"member": "Be", "r²SCAN+rVV10": 6.0, "r²SCAN": 5.4, "PBEsol": 5.0, "LDA": 5.5}, {"member": "Ca", "r²SCAN+rVV10": 9.3, "r²SCAN": 8.4, "PBEsol": 7.3, "LDA": 8.1}, {"member": "Cd", "note": "Its own record lists a doubt. In PBEsol the wurtzite phase's gap is under 0.6 eV, where a functional's error in the gap can weigh heavily on the responses.", "r²SCAN+rVV10": 7.3, "r²SCAN": 6.6, "PBEsol": 5.7, "LDA": 6.3}], "agreement": {"margin": 0.15, "all methods": {"on_each_member's_sign": {"agree": 3, "disagree": 0}, "on_each_pair's_order": {"agree": 3, "disagree": 0}}, "r²SCAN against r²SCAN+rVV10": {"on_each_member's_sign": {"agree": 3, "disagree": 0}, "on_each_pair's_order": {"agree": 3, "disagree": 0}, "mean_difference": -0.733, "mean_absolute_difference_as_percent_of_the_mean_size": 9.7, "mean_absolute_difference_in_changes_between_members_as_percent_of_their_mean_size": 9.1}, "PBEsol against r²SCAN+rVV10": {"on_each_member's_sign": {"agree": 3, "disagree": 0}, "on_each_pair's_order": {"agree": 3, "disagree": 0}, "mean_difference": -1.53, "mean_absolute_difference_as_percent_of_the_mean_size": 20.4, "mean_absolute_difference_in_changes_between_members_as_percent_of_their_mean_size": 30.3}, "LDA against r²SCAN+rVV10": {"on_each_member's_sign": {"agree": 3, "disagree": 0}, "on_each_pair's_order": {"agree": 3, "disagree": 0}, "mean_difference": -0.9, "mean_absolute_difference_as_percent_of_the_mean_size": 11.9, "mean_absolute_difference_in_changes_between_members_as_percent_of_their_mean_size": 21.2}}}, {"quantity": "the wurtzite phase's C33, in GPa", "methods_and_checks": ["DFT, for one domain at 0 K, from structures that the learned potential PET-MAD proposed. Each functional has its own relaxations. Against measurements, the stiffness of stress-free cells in r²SCAN+rVV10 had errors of −19 to +14% (5 values) in ZnO and its alloys."], "members": [{"member": "Be", "r²SCAN+rVV10": 255.0, "r²SCAN": 252.0, "PBEsol": 246.0, "LDA": 270.0}, {"member": "Ca", "r²SCAN+rVV10": 207.0, "r²SCAN": 206.0, "PBEsol": 204.0, "LDA": 223.0}, {"member": "Cd", "note": "Its own record lists a doubt. In PBEsol the wurtzite phase's gap is under 0.6 eV, where a functional's error in the gap can weigh heavily on the responses.", "r²SCAN+rVV10": 230.0, "r²SCAN": 228.0, "PBEsol": 223.0, "LDA": 246.0}], "agreement": {"margin": 1.5, "all methods": {"on_each_member's_sign": {"agree": 3, "disagree": 0}, "on_each_pair's_order": {"agree": 3, "disagree": 0}}, "r²SCAN against r²SCAN+rVV10": {"on_each_member's_sign": {"agree": 3, "disagree": 0}, "on_each_pair's_order": {"agree": 3, "disagree": 0}, "mean_difference": -2.0, "mean_absolute_difference_as_percent_of_the_mean_size": 0.9, "mean_absolute_difference_in_changes_between_members_as_percent_of_their_mean_size": 4.2}, "PBEsol against r²SCAN+rVV10": {"on_each_member's_sign": {"agree": 3, "disagree": 0}, "on_each_pair's_order": {"agree": 3, "disagree": 0}, "mean_difference": -6.33, "mean_absolute_difference_as_percent_of_the_mean_size": 2.7, "mean_absolute_difference_in_changes_between_members_as_percent_of_their_mean_size": 12.5}, "LDA against r²SCAN+rVV10": {"on_each_member's_sign": {"agree": 3, "disagree": 0}, "on_each_pair's_order": {"agree": 3, "disagree": 0}, "mean_difference": 15.7, "mean_absolute_difference_as_percent_of_the_mean_size": 6.8, "mean_absolute_difference_in_changes_between_members_as_percent_of_their_mean_size": 2.1}}}]}